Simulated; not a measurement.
{"formula": "ScFe3Rh4", "space_group": "P4/mmm", "property": "electric field gradients and quadrupole couplings", "method": {"name": "r²SCAN", "program": "dft", "known_error": "In our tests on 74 crystals, none a known magnet or with a U, 83 quadrupole couplings lay typically 10% from the measured ones, but small ones can be far off, and in four salts with nearly degenerate d orbitals Fe's Mössbauer splittings were mostly 1.6 to 3 times too large."}, "notes": ["The gradients are for atoms at rest. Vzz is the tensor's principal value of largest size. A coupling is the size of eQVzz/h, for the isotope's tabulated quadrupole moment Q (Stone, IAEA, INDC(NDS)-0833, 2021). A site's number counts its element's sites in the structure's order.", "The gradients are those of the magnetic state, whose order, uneven filling of the orbitals or slight distortion can give a site a gradient or an asymmetry that the structure's symmetry forbids. Where it makes a site's atoms differ, the largest is given. An NQR line leaves out the hyperfine field of that order, which would split it.", "The remaining notes are on the crystal's structure and ground state.", "r²SCAN puts the magnetic metals Cr, Fe and Co too low in energy beside many of their compounds, so one that has been made can seem unstable, most of all where that element is among its competing phases.", "r²SCAN can give a metal moments that are too large, or that the real one lacks, and can choose the wrong order."], "caution": "Some of these results are doubtful; see the notes after them.", "values": {"sites": {"Sc": {"Vzz_1e21_V_per_m2": 0.19, "asymmetry": 0.0, "Vzz_axis": "along c", "isotope": "45Sc", "quadrupole_coupling_size_MHz": 1.0, "highest_NQR_line_MHz": 0.214}, "Fe1": {"Vzz_1e21_V_per_m2": -0.58, "asymmetry": 0.0}, "Fe2": {"Vzz_1e21_V_per_m2": 2.52, "asymmetry": 0.0}, "Fe3": {"Vzz_1e21_V_per_m2": 2.17, "asymmetry": 0.0}, "Rh": {"Vzz_1e21_V_per_m2": -2.66, "asymmetry": 0.93}}}, "structure": {"cell": {"a": 4.304, "c": 6.095}, "sites": [["Sc", "1a", 0, 0, 0], ["Fe", "1b", 0, 0, 0.5], ["Fe", "1c", 0.5, 0.5, 0], ["Fe", "1d", 0.5, 0.5, 0.5], ["Rh", "4i", 0, 0.5, 0.2602]], "relaxed_in": "r²SCAN", "starting_structure": "a calculated one from the Alexandria database"}, "ground_state": {"method": "r²SCAN", "program": "dft", "energy_above_hull_meV_per_atom": 30, "magnetic_order": "ferromagnetic"}, "notes_on_the_results": {"notes": ["At Fe1, Fe2, Fe3 and Rh, a coarser mesh of k-points may change the gradient by up to a quarter, or by 0.04 × 10²¹ V/m² where it is small.", "Where the asymmetry is near 1, Vzz's sign and axis say little.", "The remaining notes are on the crystal's structure and ground state.", "The ground state leaves out spin–orbit coupling, which is strong on Rh, and can change or remove the moments, and with them the order and any gap."]}, "run_times": {"this_property": ["r²SCAN single point with electric field gradients, 2 runs (8 atoms, spin-polarised): 39 s (1,694 k-points) and 82 s (3,528 k-points) on 16 vCPUs (AMD EPYC)."]}}